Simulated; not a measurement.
{"formula": "ScTi4N5", "space_group": "Immm", "property": "orbital make-up of the electronic states", "method": {"name": "r²SCAN, with Löwdin's projections of the states", "program": "our DFT code", "known_error": "In our tests on 61 crystals, our DFT code and VASP agreed within 0.05 eV on a centre and 1 point on a share nine times in ten, but another choice of orbitals often changes a share by 10 to 60% of itself, and typically moves a centre by 0.1 eV, or by 0.3 for an early metal's d and 0.7 for a metal's p."}, "notes": ["Our DFT code projects the states on free atoms' orbitals, made orthogonal by Löwdin's method, and our own script averages over energy, so counts and shares are approximate.", "A shell's centre is the mean energy of the middle 80% of its filled states, over all its element's atoms, and its marks are the means around their 10% and 90% points. Its count includes its share of the bonds, so a formally empty shell has one too.", "What a shell has below the lowest energy that is counted, as in the 2s bands of N, O and F, is left out, so its count can be short.", "Energies are from the Fermi level, and states are counted down to −12 eV. A shell may have gaps between its marks, so its centre is a mean and needn't be a level. Weight in a distant band can pull a mark far out, and the centre too.", "Densities of states are of both spins, and are converged to about 5%, except beside narrow peaks and in dips. Those at the Fermi level are averaged over about 0.1 eV, so beside a steep edge they take in its tail.", "The rest of the states lies in shells that aren't named, such as most elements' outer s, or in no orbital, as between the atoms. Most metals' empty p shells aren't projected on, so their neighbours' counts and shares take in part of that weight.", "The d shell of Sc is wide enough to take in part of the neighbours' states, so its weight in the filled states and at the Fermi level can be too high."], "values": {"filled_shells": {"Sc 3d": {"electrons_per_atom": 1.5, "centre_eV": -4.52, "lower_mark_eV": -6.6, "upper_mark_eV": -1.1}, "Ti 3d": {"electrons_per_atom": 2.4, "centre_eV": -4.0, "lower_mark_eV": -6.6, "upper_mark_eV": -0.4}, "N 2p": {"electrons_per_atom": 4.2, "centre_eV": -5.2, "lower_mark_eV": -6.9, "upper_mark_eV": -3.5}}, "states_at_the_fermi_level_per_eV_per_atom": 0.37, "mean_states_per_eV_per_atom_in_ranges_from_the_fermi_level": {"−1.5 to 0 eV": 0.23, "−0.3 to 0 eV": 0.33, "0 to 0.3 eV": 0.4, "0 to 1.5 eV": 0.62}, "shares_at_the_fermi_level_percent": {"Ti 3d": 79, "N 2p": 13, "Sc 3d": 6, "the rest": 2}, "states_at_the_fermi_level_per_eV_per_atom_of_its_element": {"Sc 3d": 0.24, "Ti 3d": 0.72, "N 2p": 0.095}}, "structure": {"cell": {"a": 3.025, "b": 4.285, "c": 15.128}, "sites": [["Sc", "2a", 0, 0, 0], ["Ti", "4i", 0, 0, 0.2028], ["Ti", "4i", 0, 0, 0.3975], ["N", "2d", 0.5, 0, 0.5], ["N", "4j", 0.5, 0, 0.1044], ["N", "4j", 0.5, 0, 0.3001]], "relaxed_in": "r²SCAN", "starting_structure": "a calculated one from the Alexandria database"}, "ground_state": {"method": "r²SCAN", "program": "our DFT code", "energy_above_hull_meV_per_atom": 13, "magnetic_order": "none"}, "notes_on_the_results": {"notes": ["Within 1.5 eV of the Fermi level the density of states, per eV and atom and averaged over about 0.1 eV, is highest (1.09) at the upper end of that range. Within 1.5 eV of the Fermi level it is lowest (0.12) at the lower end of that range."]}, "run_times": {"this_property": ["Our DFT code, r²SCAN single point with density of states (10 atoms, 12×12×12 k-mesh, 22×22×22 k-mesh for the density of states): 46 s on 16 vCPUs (AMD EPYC)."]}}